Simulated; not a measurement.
{"formula": "BaAg2SnSe3S", "space_group": "P1", "property": "infrared spectrum", "method": {"name": "r²SCAN+rVV10, from the harmonic vibrations at Γ and the Born charges, with the response to a field in r²SCAN", "program": "dft", "known_error": "In our tests of r²SCAN on 200 measured infrared and Raman lines of 41 crystals, half of the frequencies were within 1.6% and nine in ten within 7%, soft ones worst, but no intensity was compared with a measurement."}, "notes": ["By symmetry, the optical modes are 21A, seen in both Raman and infrared spectra.", "Only a few kinds of bond are examined in naming a mode's motion, so it may also stretch others.", "The lines are at their harmonic, transverse frequencies. Stability away from Γ wasn't calculated. Intensities are areas, averaged over directions and for a mole of the formula as it's written. A relative one has the largest as 100. Only the main shares of the kinetic energy are given.", "The values leave out spin–orbit coupling.", "The remaining notes are on the crystal's structure and ground state.", "r²SCAN+rVV10 puts Cu's and Ag's filled d levels too high, so such a compound's gap is typically 0.6 to 1.1 eV too narrow, and can close."], "caution": "Some of these results are doubtful; see the notes after them.", "structure": {"cell": {"a": 6.548, "b": 6.554, "c": 6.588, "alpha": 114.93, "beta": 111.56, "gamma": 101.66}, "sites": [["Ag", "1a", 0, 0, 0], ["Ag", "1a", 0.3433, 0.345, 0.9649], ["Ba", "1a", 0.679, 0.1716, 0.4743], ["Sn", "1a", 0.172, 0.6846, 0.4747], ["Se", "1a", 0.2008, 0.7072, 0.8784], ["Se", "1a", 0.5437, 0.6413, 0.4636], ["Se", "1a", 0.8009, 0.3023, 0.0711], ["S", "1a", 0.156, 0.0539, 0.4882]], "relaxed_in": "r²SCAN+rVV10", "starting_structure": "a calculated one from the Open Quantum Materials Database"}, "values": {"infrared_active_lines": 21, "strongest_line_cm-1": 229, "its_intensity_km_per_mol": 298, "total_intensity_km_per_mol": 1336, "highest_polar_longitudinal_frequency_cm-1": 352, "lines": [{"frequency_cm-1": 36, "symmetry": "A", "relative_intensity": 1, "raman_active": true, "kinetic_energy": "Ag 54%, Ba 26%, Se 18%"}, {"frequency_cm-1": 42, "symmetry": "A", "relative_intensity": 1, "raman_active": true, "kinetic_energy": "Ag 54%, Ba 21%, Se 20%"}, {"frequency_cm-1": 46, "symmetry": "A", "relative_intensity": 3, "raman_active": true, "kinetic_energy": "Ag 52%, Ba 24%, Se 15%"}, {"frequency_cm-1": 51, "symmetry": "A", "relative_intensity": 3, "raman_active": true, "kinetic_energy": "Ag 56%, Se 21%"}, {"frequency_cm-1": 63, "symmetry": "A", "relative_intensity": 16, "raman_active": true, "kinetic_energy": "Ag 56%, Ba 18%, Se 15%"}, {"frequency_cm-1": 65, "symmetry": "A", "relative_intensity": 7, "raman_active": true, "kinetic_energy": "Ag 77%"}, {"frequency_cm-1": 74, "symmetry": "A", "relative_intensity": 2, "raman_active": true, "kinetic_energy": "Ag 44%, Se 28%, Sn 20%"}, {"frequency_cm-1": 88, "symmetry": "A", "relative_intensity": 8, "raman_active": true, "kinetic_energy": "Ba 42%, Sn 29%, Se 22%"}, {"frequency_cm-1": 101, "symmetry": "A", "relative_intensity": 1, "raman_active": true, "kinetic_energy": "Sn 39%, Se 28%, Ag 16%"}, {"frequency_cm-1": 109, "symmetry": "A", "relative_intensity": 13, "raman_active": true, "kinetic_energy": "Se 87%"}, {"frequency_cm-1": 110, "symmetry": "A", "relative_intensity": 27, "raman_active": true, "kinetic_energy": "Se 65%, Ba 29%"}, {"frequency_cm-1": 122, "symmetry": "A", "relative_intensity": 29, "raman_active": true, "kinetic_energy": "Se 55%, Ba 23%, S 17%"}, {"frequency_cm-1": 143, "symmetry": "A", "relative_intensity": 11, "raman_active": true, "kinetic_energy": "Se 85%"}, {"frequency_cm-1": 149, "symmetry": "A", "relative_intensity": 40, "raman_active": true, "kinetic_energy": "S 58%, Se 31%"}, {"frequency_cm-1": 158, "symmetry": "A", "relative_intensity": 20, "raman_active": true, "kinetic_energy": "Se 55%, S 22%, Ag 20%"}, {"frequency_cm-1": 196, "symmetry": "A", "relative_intensity": 32, "raman_active": true, "kinetic_energy": "Se 49%, Ag 46%"}, {"frequency_cm-1": 208, "symmetry": "A", "relative_intensity": 2, "raman_active": true, "kinetic_energy": "Se 83%"}, {"frequency_cm-1": 229, "symmetry": "A", "relative_intensity": 100, "raman_active": true, "kinetic_energy": "S 36%, Se 27%, Sn 27%", "motion": "stretches Ag–S"}, {"frequency_cm-1": 237, "symmetry": "A", "relative_intensity": 39, "raman_active": true, "kinetic_energy": "Se 59%, Sn 40%"}, {"frequency_cm-1": 247, "symmetry": "A", "relative_intensity": 2, "raman_active": true, "kinetic_energy": "S 41%, Se 33%, Sn 15%", "motion": "stretches Ag–S"}, {"frequency_cm-1": 337, "symmetry": "A", "relative_intensity": 92, "raman_active": true, "kinetic_energy": "S 82%, Sn 17%", "motion": "stretches Sn–S"}]}, "ground_state": {"method": "r²SCAN+rVV10", "program": "dft", "energy_above_hull_meV_per_atom": 4, "magnetic_order": "none"}, "notes_on_the_results": {"notes": ["The second strongest line, at 337 cm⁻¹, is 92% as strong as the strongest, so a small error could make them change places.", "The Born charges, as means over directions and each element's atoms, are 1.06 for Ag, 2.82 for Ba, 3.00 for Sn, −1.93 for Se and −2.14 for S. A line's dipole needn't follow from the mean Born charges, since their principal values run from 0.50 to 1.44 for Ag, from −2.45 to −1.42 for Se and from −2.77 to −1.64 for S."]}, "run_times": {"this_property": ["r²SCAN+rVV10 finite-difference Γ-point phonons with their ground state (8 atoms, 6×6×6 k-mesh): 6.7 min on 16 vCPUs (AMD EPYC).", "r²SCAN DFPT permittivity and Born charges with their ground state (8 atoms, 6×6×6 k-mesh, further k-points of its own for the field's response): 2.2 min on 16 vCPUs (AMD EPYC).", "Together these used 2.4 vCPU-hours."]}}